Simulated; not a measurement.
{"formula": "Zr2Ti3In3", "space_group": "Immm", "property": "relaxed structure and formation energy", "method": {"name": "r²SCAN", "program": "dft", "known_error": "On alloys and other crystals with few anions or none in our tests, it missed measured formation enthalpies by 0.05 eV per atom and volumes by 1.5% on average. Its competing phases and elements may have used any of our builds. Put on one zero, their energies agreed within 0.13 meV per atom in nine of ten, but about one magnetic run in fifty ended in another state."}, "notes": ["A learned potential took the relaxation's first steps, and DFT finished it. No distortion of lower symmetry was looked for, except any that an order of spins or orbitals brings, so the crystal may be unstable against one.", "The hull is built from a list of measured and predicted phases of these elements, in the same method. Most of those were relaxed by a learned potential and then loosely by DFT, which in a few left the potential's cell as it was.", "In our tests the cohesive energies of 22 transition metals missed by 0.4 eV per atom on average, and a compound carries its elements' errors in proportion.", "The states at the Fermi level are averaged over about 0.1 eV.", "A label such as Ti1 counts that element's sites, in the structure's order.", "The formation energy is relative to ω-Zr (lower in r²SCAN than its usual form), ω-Ti (lower in r²SCAN than its usual form) and tetragonal In.", "Our list of phases has no other structure of this formula, so none was compared.", "r²SCAN can give a metal moments that are too large, or that the real one lacks, and can choose the wrong order."], "values": {"formation_energy_eV_per_atom": -0.264, "energy_above_hull_meV_per_atom": 52, "cohesive_energy_eV_per_atom": 4.34, "band_gap_eV": 0.0, "states_at_fermi_level_per_eV_per_atom": 0.58, "unenhanced_sommerfeld_coefficient_mJ_per_K2_per_mol_of_atoms": 1.36, "density_g_per_cm3": 6.83, "volume_Å3_per_atom": 20.37, "magnetic_order": "antiferromagnetic", "kind_of_order_is_decided_in_this_method": true, "net_moment_μB_per_formula_unit": 0.0, "dimensions_of_bonding": 3, "is_polar": false, "nearest_neighbours_Å": {"Ti–Ti": 2.95, "Ti–In": 3.01, "Zr–Zr": 3.04}, "neighbours": {"Zr": "4 Zr at 3.04 Å, 4 In (2 at 3.05 and 2 at 3.15 Å) and 4 Ti (2 at 3.09 and 2 at 3.31 Å) [cuboctahedron]", "Ti1": "4 Ti at 2.95 Å and 8 In (4 at 3.03 and 4 at 3.10 Å) [cuboctahedron]", "Ti2": "2 Ti at 2.95 Å, 6 In (2 at 3.01 and 4 at 3.04 Å) and 4 Zr (2 at 3.09 and 2 at 3.31 Å) [cuboctahedron]", "In1": "8 Ti (4 at 3.01 and 4 at 3.03 Å) and 4 In at 3.04 Å [cuboctahedron]", "In2": "6 Ti (4 at 3.04 and 2 at 3.10 Å), 2 In at 3.04 Å and 4 Zr (2 at 3.05 and 2 at 3.15 Å) [cuboctahedron]"}, "lowest_mixture_of_other_formulas": [{"formula": "Ti3In", "space_group": "I4/mmm", "share_of_atoms": 0.5, "formation_energy_eV_per_atom": -0.197, "structure_is_from": "the Materials Project"}, {"formula": "ZrIn", "space_group": "P4/mmm", "share_of_atoms": 0.5, "formation_energy_eV_per_atom": -0.434, "structure_is_from": "the Materials Project"}], "energy_above_that_mixture_meV_per_atom": 52}, "structure": {"cell": {"a": 4.204, "b": 4.371, "c": 17.735}, "sites": [["Zr", "4i", 0, 0, 0.2437], ["Ti", "2a", 0, 0, 0], ["Ti", "4j", 0.5, 0, 0.1163], ["In", "2c", 0.5, 0.5, 0], ["In", "4j", 0.5, 0, 0.3761]], "relaxed_in": "r²SCAN", "before_relaxation": {"source": "a calculated one from the Alexandria database", "space_group": "Immm", "cell": {"a": 4.219, "b": 4.311, "c": 17.809}, "sites": [["Zr", "4i", 0, 0, 0.246], ["Ti", "2a", 0, 0, 0], ["Ti", "4j", 0.5, 0, 0.1173], ["In", "2c", 0.5, 0.5, 0], ["In", "4j", 0.5, 0, 0.3767]]}}, "run_times": {"relaxation_and_ground_state": ["The learned potential PET-MAD, first guess at the structure, which DFT may not use (8 atoms): 11 s on 4 vCPUs (AMD EPYC).", "r²SCAN single point, 8 runs (8 atoms): from 16 s (64 k-points, spin-polarised) to 48 s (320 k-points, spin-polarised, light settings) on 4 vCPUs (Intel Xeon), summing to 4.1 min.", "r²SCAN single point, 11 runs (spin-polarised): from 12 s (16 atoms, 160 k-points, light settings) to 30 s (16 atoms, 200 k-points, light settings) on 16 vCPUs (AMD EPYC), summing to 3.7 min.", "r²SCAN relaxation, 2 runs (spin-polarised): 10 s (8 atoms, 243 k-points, 6 steps) and 67 s (16 atoms, 288 k-points, 5 steps) on 16 vCPUs.", "r²SCAN single point with band energies (16 atoms, 288 k-points, bands at 204 k-points, spin-polarised): 52 s on 16 vCPUs (AMD EPYC).", "Together these used 1.8 vCPU-hours."]}}